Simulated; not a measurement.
{"formula": "SrPd3Al2", "space_group": "P6/mmm", "property": "orbital make-up of the electronic states", "method": {"name": "r²SCAN, with Löwdin's projections of the states", "program": "our DFT code", "known_error": "In our tests on 61 crystals, our DFT code and VASP agreed within 0.05 eV on a centre and 1 point on a share nine times in ten, but another choice of orbitals often changes a share by 10 to 60% of itself, and typically moves a centre by 0.1 eV, or by 0.3 for an early metal's d and 0.7 for a metal's p."}, "notes": ["Our DFT code projects the states on free atoms' orbitals, made orthogonal by Löwdin's method, and our own script averages over energy, so counts and shares are approximate.", "A shell's centre is the mean energy of the middle 80% of its filled states, over all its element's atoms, and its marks are the means around their 10% and 90% points. Its count includes its share of the bonds, so a formally empty shell has one too.", "Energies are from the Fermi level, and states are counted down to −12 eV, or −17 for Al 3p. A shell may have gaps between its marks, so its centre is a mean and needn't be a level. Weight in a distant band can pull a mark far out, and the centre too.", "Densities of states are of both spins, and are converged to about 5%, except beside narrow peaks and in dips. Those at the Fermi level are averaged over about 0.1 eV, so beside a steep edge they take in its tail.", "The rest of the states lies in shells that aren't named, such as most elements' outer s, or in no orbital, as between the atoms. Most metals' empty p shells aren't projected on, so their neighbours' counts and shares take in part of that weight.", "The empty d shell of Sr is projected on for the shares, and not for the counts.", "The d shell of Sr is wide enough to take in part of the neighbours' states, so its weight at the Fermi level can be too high."], "structure": {"cell": {"a": 5.712, "c": 3.919}, "sites": [["Sr", "1a", 0, 0, 0], ["Pd", "3g", 0.5, 0, 0.5], ["Al", "2c", "1/3", "2/3", 0]], "relaxed_in": "r²SCAN", "starting_structure": "a calculated one from the Open Quantum Materials Database"}, "values": {"filled_shells": {"Pd 4d": {"electrons_per_atom": 9.4, "centre_eV": -3.6, "lower_mark_eV": -5.2, "upper_mark_eV": -2.3}, "Al 3p": {"electrons_per_atom": 2.2, "centre_eV": -3.2, "lower_mark_eV": -6.0, "upper_mark_eV": -0.6}}, "states_at_the_fermi_level_per_eV_per_atom": 0.22, "mean_states_per_eV_per_atom_in_ranges_from_the_fermi_level": {"−1.5 to 0 eV": 0.33, "−0.3 to 0 eV": 0.22, "0 to 0.3 eV": 0.35, "0 to 1.5 eV": 0.45}, "shares_at_the_fermi_level_percent": {"Al 3p": 42, "Pd 4d": 22, "Sr 4d": 12, "the rest": 24}, "states_at_the_fermi_level_per_eV_per_atom_of_its_element": {"Sr 4d": 0.17, "Pd 4d": 0.096, "Al 3p": 0.28}}, "ground_state": {"method": "r²SCAN", "program": "our DFT code", "energy_above_hull_meV_per_atom": 0, "magnetic_order": "none"}, "notes_on_the_results": {"notes": ["Within 1.5 eV of the Fermi level the density of states, per eV and atom and averaged over about 0.1 eV, is highest (0.63) at +0.45 eV. Within 1.5 eV of the Fermi level it is lowest (0.21) at −0.05 eV."]}, "run_times": {"this_property": ["Our DFT code, r²SCAN single point with density of states, 2 runs (6 atoms, 441 k-points, 2,873-point k-mesh for the density of states): 20 to 22 s each on 4 vCPUs (AMD EPYC).", "Of these, the runs added for the analysis of the shells (methods run: r²SCAN) used 80 vCPU-seconds.", "Of these, the runs added for the analysis of the Fermi level (methods run: r²SCAN) used 88 vCPU-seconds.", "A calculation may also rest on runs that weren't added for it."]}}